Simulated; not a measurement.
{"series": "Loss of F from SnF3Z as a radical, in the gas", "what_changes": "the ligand Z, which stays", "about": "These values are gathered from the members' own records, and the series may have further members that aren't given here. A pair of members is compared in the methods that have both. The methods disagree on it if two put it in opposite orders, each by more than any stated margin, and it's otherwise too close to tell if one is within that margin. Signs are counted likewise. A percentage is null where the mean size is within the margin. Agreement between methods doesn't show that they're right.", "quantities": [{"quantity": "the reaction's enthalpy at 298 K, in kJ/mol", "methods_and_checks": ["Single points, in Gaussian bases, on PBE0-D3(BJ) structures, with shared vibrational and spin–orbit terms. CCSD(T) is in a triple-zeta basis, with MP2's correction to quadruple zeta. A member may never have been made. The check that follows covers only the members that are marked as within it. On 36 measured main-group bond enthalpies (nearly all to H, halogens or alkyls, and none of them to Ga or In), ωB97M-V is off by a mean of 10 kJ/mol (3.1%), and passes the marks that were set beforehand."], "members": [{"member": "SnMeF3 (Z = Me)", "note": "It's within the check.", "ωB97M-V": 475.8, "PBE0-D3(BJ)": 461.6, "r²SCAN-D4": 468.6, "ωB97M(2)": 478.9, "CCSD(T)": 479.3}, {"member": "SnF4 (Z = F)", "note": "It's within the check.", "ωB97M-V": 442.3, "PBE0-D3(BJ)": 429.2, "r²SCAN-D4": 437.6, "ωB97M(2)": 446.4, "CCSD(T)": 450.0}, {"member": "SnF3Cl (Z = Cl)", "note": "It's within the check.", "ωB97M-V": 446.9, "PBE0-D3(BJ)": 432.4, "r²SCAN-D4": 441.3, "ωB97M(2)": 451.4, "CCSD(T)": 452.6}, {"member": "SnF3(OH) (Z = OH, hydroxo)", "note": "It's within the check.", "ωB97M-V": 450.7, "PBE0-D3(BJ)": 436.7, "r²SCAN-D4": 443.9, "ωB97M(2)": 454.7, "CCSD(T)": 457.7}], "agreement": {"margin": 4.0, "all methods": {"on_each_member's_sign": {"agree": 4, "disagree": 0}, "on_each_pair's_order": {"agree": 4, "disagree": 0, "too_close_to_tell": 2}}, "PBE0-D3(BJ) against ωB97M-V": {"on_each_member's_sign": {"agree": 4, "disagree": 0}, "on_each_pair's_order": {"agree": 4, "disagree": 0, "too_close_to_tell": 2}, "mean_difference": -14.0, "mean_absolute_difference_as_percent_of_the_mean_size": 3.1, "mean_absolute_difference_in_changes_between_members_as_percent_of_their_mean_size": 4.2}, "r²SCAN-D4 against ωB97M-V": {"on_each_member's_sign": {"agree": 4, "disagree": 0}, "on_each_pair's_order": {"agree": 4, "disagree": 0, "too_close_to_tell": 2}, "mean_difference": -6.07, "mean_absolute_difference_as_percent_of_the_mean_size": 1.3, "mean_absolute_difference_in_changes_between_members_as_percent_of_their_mean_size": 8.3}, "ωB97M(2) against ωB97M-V": {"on_each_member's_sign": {"agree": 4, "disagree": 0}, "on_each_pair's_order": {"agree": 5, "disagree": 0, "too_close_to_tell": 1}, "mean_difference": 3.92, "mean_absolute_difference_as_percent_of_the_mean_size": 0.9, "mean_absolute_difference_in_changes_between_members_as_percent_of_their_mean_size": 4.1}, "CCSD(T) against ωB97M-V": {"on_each_member's_sign": {"agree": 4, "disagree": 0}, "on_each_pair's_order": {"agree": 4, "disagree": 0, "too_close_to_tell": 2}, "mean_difference": 5.98, "mean_absolute_difference_as_percent_of_the_mean_size": 1.3, "mean_absolute_difference_in_changes_between_members_as_percent_of_their_mean_size": 13.3}}}, {"quantity": "the length of the bond that breaks, in Å", "methods_and_checks": ["Relaxed in PBE0-D3(BJ), in the DFT code. On 33 measured gas-phase bond lengths, PBE0-D3(BJ) is off by a mean of 0.009 Å (0.5%), and passes the marks that were set beforehand."], "members": [{"member": "SnMeF3 (Z = Me)", "PBE0-D3(BJ)": 1.9}, {"member": "SnF4 (Z = F)", "PBE0-D3(BJ)": 1.879}, {"member": "SnF3Cl (Z = Cl)", "PBE0-D3(BJ)": 1.884}, {"member": "SnF3(OH) (Z = OH, hydroxo)", "PBE0-D3(BJ)": 1.892}]}]}